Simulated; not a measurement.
{"formula": "ZrBr2", "space_group": "P-1", "property": "band gap", "method": {"name": "HSE06, without phonons or spin–orbit coupling", "program": "dft", "known_error": "We have no test on such magnets, and in our tests on 44 magnetic insulators of 3d metals HSE06 missed the measured gap by 0.7 eV on average."}, "notes": ["Coordinates of k are in the reciprocal axes of the conventional cell.", "The remaining notes are on the crystal's structure and ground state.", "r²SCAN+rVV10 can choose the wrong magnetic order, or give one to a crystal that really has none."], "caution": "The crystal's structure or ground state is in some doubt; see the notes after the results.", "values": {"band_gap_eV": 1.05, "gap_type": "indirect", "valence_top_at": "zone-boundary point k = (0, 0, 0.5)", "conduction_bottom_at": "zone-boundary point k = (0, 0.5, 0)", "least_direct_gap_eV": 1.11, "least_direct_gap_at": "zone-boundary point k = (0, 0.5, 0)", "sizes_of_the_largest_moments_within_atomic_spheres_μB": {"Zr": 0.24}}, "structure": {"cell": {"a": 8.362, "b": 8.45, "c": 8.517, "alpha": 107.44, "beta": 107.61, "gamma": 107.09}, "sites": [["Zr", "2i", 0.0339, 0.1042, 0.3046], ["Zr", "2i", 0.1024, 0.3068, 0.0351], ["Zr", "2i", 0.2636, 0.0297, 0.0882], ["Br", "2i", 0.0796, 0.2315, 0.6859], ["Br", "2i", 0.151, 0.4612, 0.3804], ["Br", "2i", 0.2362, 0.6924, 0.0816], ["Br", "2i", 0.3134, 0.9238, 0.7774], ["Br", "2i", 0.379, 0.1473, 0.4501], ["Br", "2i", 0.4558, 0.3762, 0.1496]], "relaxed_in": "r²SCAN+rVV10", "starting_structure": "a calculated one from the Materials Project"}, "ground_state": {"method": "r²SCAN+rVV10", "program": "dft", "energy_above_hull_meV_per_atom": 60, "band_gap_eV": 0.65, "magnetic_order": "antiferromagnetic", "kind_of_order_is_decided_in_this_method": false}, "notes_on_the_results": {"notes": ["The remaining notes are on the crystal's structure and ground state.", "The crystal's relaxation began in space group R-3 with 18 atoms in the primitive cell, and didn't keep that symmetry.", "The crystal lies 60 meV per atom above another structure of this formula, one from our own calculations in space group R3m.", "Against the structure on which the magnetic orders were first compared, the lowest one's relaxation strains the crystal by up to 1.2% and shifts atoms by up to 0.23 Å."]}, "run_times": {"this_property": ["HSE06 single point with band energies (18 atoms, 18 k-points, bands at 9 k-points, spin-polarised): 2.7 min on 16 vCPUs (AMD EPYC)."]}}